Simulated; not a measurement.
{"formula": "Mg4Se3S", "space_group": "Pm-3m", "property": "large polarons", "method": {"name": "r²SCAN, by Fröhlich's model and Feynman's solution of it, from the band masses, the Born charges and the vibrations at Γ", "program": "dft", "known_error": "In our tests on six simple semiconductors and halides, the electrons' coupling lay within 20% of the value that follows from measurements in five (listed by Devreese, arXiv:cond-mat/0004497) and was half of it in CuCl (whose measured phonon we took from memory), and holes, edges of d or f bands and compounds of Pb, Bi or Po weren't tested."}, "notes": ["Spin–orbit coupling is left out. Where an edge is made of the levels of Se, other than s levels, it can change that carrier's mass severalfold, and the other values change with the mass.", "Masses are in electron masses, at the polar phonons' energy from each band edge, and α is the Fröhlich coupling. The model leaves out short-range forces, which can trap a carrier whatever its α.", "The remaining notes are on the crystal's structure and ground state.", "The gap in r²SCAN is typically 20 to 30% too narrow, by our tests."], "caution": "The crystal's structure or ground state is in some doubt; see the notes after the results.", "structure": {"cell": {"a": 5.41}, "sites": [["Mg", "1a", 0, 0, 0], ["Mg", "3c", 0, 0.5, 0.5], ["Se", "3d", 0.5, 0, 0], ["S", "1b", 0.5, 0.5, 0.5]], "relaxed_in": "r²SCAN", "starting_structure": "a calculated one from the Alexandria database"}, "values": {"electron_frohlich_coupling": 1.39, "electron_polaron_binding_meV": 54, "electron_polaron_mass_m_e": 0.41, "hole_frohlich_coupling": 2.53, "hole_polaron_binding_meV": 100, "hole_polaron_mass_m_e": 1.7, "mean_longitudinal_polar_phonon_meV": 38}, "ground_state": {"method": "r²SCAN", "program": "dft", "energy_above_hull_meV_per_atom": 24, "magnetic_order": "none"}, "notes_on_the_results": {"notes": ["ε∞ is 5.53 and ε₀ is 19.6, and 1/ε∞ − 1/ε₀, as a mean over directions, is 0.130. The longitudinal polar modes that screen most lie at about 42 meV.", "Electrons, at Γ: the conductivity mass is 0.32, and α uses ⟨√m⟩² = 0.32. Summed over the polar modes, α is 1.39, and with a mean phonon of 38 meV the length √(ħ/2mω) is 17.8 Å. The polaron is bound by 54.2 meV, and its mass is 0.41.", "Holes, at Γ: the conductivity mass is 0.95, and α uses ⟨√m⟩² = 1.0, over 3 bands. Summed over the polar modes, α is 2.53, and with a mean phonon of 38 meV the length √(ħ/2mω) is 9.8 Å. The polaron is bound by 100 meV, and its mass is 1.7. With the band's anisotropy, the coupling is taken to add to the polaron's mass as α = 2.89 would in a round band. The bands' mixing, which is left out, would make the polaron heavier. By direction and band, the masses run from about 0.17 to 6.1 or more, so one mass stands for them only roughly.", "The remaining notes are on the crystal's structure and ground state.", "Another structure of this formula, one from Alexandria in space group Pmn2_1, lies 16 meV per atom below the crystal."]}, "run_times": {"this_property": ["r²SCAN DFPT Γ-point phonons, permittivity and Born charges with their ground state (8 atoms, 5×5×5 k-mesh, further k-points of its own for the field's response): 19 s on 16 vCPUs (AMD EPYC).", "r²SCAN single point with band energies (8 atoms, 54 k-points, bands at 49 k-points): 9 s on 4 vCPUs (AMD EPYC).", "Together these used 5.7 vCPU-minutes."]}}